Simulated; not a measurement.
{"property": "XPS core-level shifts at a defect", "host": "monoclinic HfO₂", "formula": "HfO2", "space_group": "P2_1/c", "defect": "Al on a site of Hf next to an interstitial H", "symbol": "Al_Hf–H_i(-2)", "charge": -2, "series": ["Core-level shifts of Al in monoclinic HfO₂", "Core-level shifts of the host's atoms around a guest on a site of Hf next to an interstitial H in monoclinic HfO₂"], "method": "Every value is calculated by DFT, and not measured, in the plane-wave PAW program VASP 6.6.1. The cell has 144 sites, on a lattice from r²SCAN in our DFT code, with one mean-value k-point, a cutoff of 410 eV and the PAW files Al_GW, H, Hf_sv_GW and O. The start is the lowest state of this charge in an earlier search of many sites, shapes and spins, in r²SCAN and HSE06. Its relaxation is in the meta-GGA r²SCAN, as a closed shell. That state's bonds, charges and core levels are used to choose at most three atoms, within 5.5 Å of the defect. On that structure, r²SCAN, the screened hybrid HSE06 and the GGA PBEsol give each one's binding energy as the difference of two total energies (ΔSCF), without and with a whole core hole. Its electron leaves the cell, the valence electrons relax, and the atoms and the other core electrons are held. The hole has no spin, and there is no spin–orbit coupling. Such an energy holds a constant of the PAW file, so only its shift is given, from a reference in the same supercell. Our own code aligns each cell with the perfect one by its far atoms' core levels, and takes out the potential of a charged defect's images, as Kumagai and Oba's point charges (Phys. Rev. B 89, 195205) in the crystal's calculated static permittivity. Bader charges are from critic2, with the smooth valence density summed in the whole density's basins, so they can differ from all-electron ones. The warm-ups start from neutral atoms' density, which in a charged cell draws a harmless warning from VASP's mixer (BRMIX).", "definitions": "A positive shift is to a higher binding energy. It's that between two peaks of one sample, with one Fermi level, in the limit of few defects. A defect that moves the Fermi level also moves all the peaks together, which isn't counted. A charged defect's own potential is counted, with no screening by free carriers or by a nearby defect of the other sign. The initial-state part is from the Kohn–Sham core level in the ground state, and the screening part is the rest, which is negative where the electrons screen the hole better than at the reference. The final state is the one that an SCF with a closed shell reached, and there are no satellites, widths or intensities. Few atoms lie beside a dilute defect, so a shift doesn't show that its peak could be seen. A small v is a vacancy.", "lab_check": "This method missed its lab check, whose mark was a mean miss of 25%. On 36 shifts of a host's atom with one or two known bonds changed, r²SCAN's mean miss was 0.63 eV, or 56% of the measured shifts' mean size (59% in HSE06 and 52% in PBEsol). Of the 34 that were measured at 0.3 eV or more, it gave 33 the right sign and 1 almost no shift, but it gave the smaller shift of Si–H in silicon the wrong sign. All are lines of O, C, Si, Ge or As, so no metal's line was checked, and none was measured at a lone defect in a bulk crystal. They are of the same bond at a surface, at an interface or in a film, where its strain, screening and charge differ. Our shift was too large in 13 of the 14 where our defect was charged (mostly O–H), and too small in 15 of the 22 where it was neutral. On 6 shifts between two forms of a guest, mostly in heavily doped or implanted samples, r²SCAN's mean miss was 2.55 eV (89%), with every sign right. Most of that miss is from two shifts in SiO₂ between forms of opposite charge, which it made about 2.5 times too large.", "known_error": "In our tests in r²SCAN, a cell about twice as large moved 35 shifts at 16 charged defects by a mean 0.02 eV (1.5% of their mean size) and at most 0.08, and 12 shifts at 6 neutral ones by a mean 0.04 eV (6%) and at most 0.15, at a deep defect in silicon. A cutoff of 600 eV with harder PAW files for the light elements moved 20 shifts by a mean 0.01 eV (0.7%). Like atoms' core levels in the perfect cells differ by up to 0.04 eV, and mostly by under 0.01, so a shift of under 0.1 eV means little. Searching 61 defects again, with three times the random moves, found a lower state at 7 of their 183 stable charges (4%).", "notes": ["H has no core level.", "In our tests on a few gas molecules, the frozen core of this PAW file for Al put two Al 2p shifts a mean 0.15 eV (12%) off all-electron ΔSCF's in PySCF.", "In our tests on a few gas molecules, this PAW file for Hf, with its frozen core, made Hf 4f shifts from the HfO₂ molecule's line about 0.3 eV (19%) larger than all-electron ΔSCF's in PySCF."], "lines": [{"line": "Al 2p", "atom": "Al2", "which": "the defect's own Al", "neighbours_in_r²SCAN": "6 O at 1.84 to 2.23 Å", "Bader_charge_in_r²SCAN_e": 2.52, "against": "the line of Al_Hf(-1) in the same crystal", "shift_eV": {"r²SCAN": -0.4, "HSE06": -0.41, "PBEsol": -0.39}, "agreement_between_methods": "The three methods agree on the sign. They span 0.02 eV, or 5% of their mean size.", "parts_in_r²SCAN_eV": {"initial_state": -0.4, "screening": 0.0}, "alignment_and_images_included_in_r²SCAN_eV": -0.16, "reference_sites_in_r²SCAN": [{"neighbours": "6 O at 1.85 to 2.12 Å", "Bader_charge_e": 2.52}]}, {"line": "O 1s", "atom": "O6", "which": "the O whose bonds the defect changes most, or one of several such, which is on or near a site of its own, 1.9 Å from the nearest part of the defect", "neighbours_in_r²SCAN": "1 Al at 1.94 Å and 2 Hf at 2.01 to 2.06 Å", "Bader_charge_in_r²SCAN_e": -1.38, "against": "the line of O on the same kind of site in the perfect crystal", "shift_eV": {"r²SCAN": -0.65, "HSE06": -0.68, "PBEsol": -0.63}, "shift_from_the_mean_line_of_all_its_sites_eV": {"r²SCAN": -0.9, "HSE06": -0.94, "PBEsol": -0.87}, "agreement_between_methods": "The three methods agree on the sign. They span 0.05 eV, or 8% of their mean size.", "parts_in_r²SCAN_eV": {"initial_state": -0.77, "screening": 0.12}, "alignment_and_images_included_in_r²SCAN_eV": -0.42, "reference_sites_in_r²SCAN": [{"share": 0.5, "neighbours": "4 Hf at 2.14 to 2.25 Å", "Bader_charge_e": -1.35, "shift_from_the_mean_eV": 0.24}, {"is_this_atom's": true, "share": 0.5, "neighbours": "3 Hf at 2.04 to 2.14 Å", "Bader_charge_e": -1.29, "shift_from_the_mean_eV": -0.24}]}, {"line": "Hf 4f", "atom": "Hf9", "which": "the Hf whose bonds the defect changes most, or one of several such, which is on or near a site of its own, 2.1 Å from the nearest part of the defect", "neighbours_in_r²SCAN": "7 O at 2.07 to 2.32 Å and 1 H at 2.12 Å", "Bader_charge_in_r²SCAN_e": 2.61, "against": "the line of Hf in the perfect crystal", "shift_eV": {"r²SCAN": -0.69, "HSE06": -0.71, "PBEsol": -0.67}, "agreement_between_methods": "The three methods agree on the sign. They span 0.04 eV, or 6% of their mean size.", "parts_in_r²SCAN_eV": {"initial_state": -0.55, "screening": -0.14}, "alignment_and_images_included_in_r²SCAN_eV": -0.42, "reference_sites_in_r²SCAN": [{"neighbours": "7 O at 2.04 to 2.25 Å", "Bader_charge_e": 2.65}]}], "structure_in_r²SCAN": {"shape": "One H lies between the sites, with 3 Hf at 2.07 to 2.19 Å and 5 O at 2.11 to 2.45 Å. One Al lies on a 7-fold site of Hf, with 6 O at 1.84 to 2.23 Å. Those two atoms are 4.05 Å apart.", "largest_force_eV_per_Å": 0.02, "triplet_above_the_closed_shell_at_this_structure_and_k_point_eV": 4.13, "nearest_and_most_shifted_atoms": {"columns": "atom, x, y and z (Å from the defect's middle), Bader charge (e), and initial-state shift (eV; Al 2p, Hf 4f and O 1s) from its own site in the perfect crystal, or for one of the defect's own atoms from its reference", "rows": ["H1 1.336 -1.307 -0.777 -0.52 –", "Al2 -1.335 1.307 0.778 +2.52 -0.40", "O3 -2.838 2.359 0.647 -1.40 -0.57", "O4 0.189 0.335 0.158 -1.43 -0.75", "O5 -2.258 -0.129 1.660 -1.41 -0.60", "O6 -1.938 0.617 -0.932 -1.38 -0.77", "Hf7 1.472 -3.334 -1.163 +2.60 -0.43", "O8 -0.331 -2.458 -0.175 -1.34 -0.74", "Hf9 0.993 -1.266 1.312 +2.61 -0.55", "O10 -0.543 2.585 2.288 -1.42 -0.66", "Hf11 -0.667 -0.884 -1.551 +2.61 -0.47", "O12 2.853 -2.144 -2.115 -1.28 -0.50", "O13 -0.110 2.854 -0.268 -1.37 -0.62", "O14 2.184 -2.886 0.731 -1.29 -0.38", "O15 0.856 0.241 -2.609 -1.35 -0.36", "O16 0.361 -2.410 -2.844 -1.35 -0.30", "O17 0.130 0.053 2.766 -1.30 -1.14", "Hf18 -1.180 -3.938 0.990 +2.64 -0.65"]}, "references": {"Al_Hf(-1)": "One Al lies on a 7-fold site of Hf, with 6 O at 1.85 to 2.12 Å."}, "primitive_cell_Å": ["5.1136 0.0000 -0.0068", "0.0000 5.1816 0.0000", "-0.8647 0.0000 5.2237"], "supercell_matrix": [[-1, 2, -1], [1, 2, 1], [2, -1, -1]], "nearest_image_Å": 12.4}, "run_times": ["r²SCAN relaxation in VASP, with core levels and a triplet's single point, 2 runs (144 to 145 atoms): 535 to 736 s each on 16 vCPUs (AMD EPYC, Intel Xeon).", "r²SCAN relaxation of the perfect cell in VASP, with core levels and Bader charges (144 atoms): 341 s on 16 vCPUs (AMD EPYC).", "r²SCAN single point in VASP, and its Bader charges in critic2, 3 runs (144 to 145 atoms): 180 to 274 s each on 16 vCPUs (AMD EPYC, Intel Xeon).", "r²SCAN single points without a core hole and with each, in VASP, from a semilocal warm-up, 4 runs (144 to 145 atoms): 285 to 891 s each on 16 vCPUs (AMD EPYC, Intel Xeon).", "HSE06 single point without a core hole, in VASP, from a semilocal warm-up, 3 runs (144 to 145 atoms): 1,096 to 2,489 s each on 16 vCPUs (AMD EPYC, Intel Xeon).", "HSE06 single point with a core hole, in VASP, from a semilocal warm-up, 7 runs (144 to 145 atoms): 1,196 to 2,146 s each on 16 vCPUs (AMD EPYC, Intel Xeon).", "PBEsol single points without a core hole and with each, in VASP, from a semilocal warm-up, 4 runs (144 to 145 atoms): 370 to 638 s each on 16 vCPUs (AMD EPYC).", "PBEsol single point without a core hole, in VASP, from a semilocal warm-up (144 atoms): 222 s on 16 vCPUs (AMD EPYC)."]}